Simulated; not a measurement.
{"property": "XPS core-level shifts at a defect", "host": "silicon", "formula": "Si", "space_group": "Fd-3m", "defect": "B on a site of Si next to an interstitial Cu", "symbol": "B_Si–Cu_i(0)", "charge": 0, "series": ["Core-level shifts of Cu in silicon", "Core-level shifts of B in silicon", "Core-level shifts of the host's atoms around a guest on a site of Si next to an interstitial Cu in silicon"], "method": "Every value is calculated by DFT, and not measured, in the plane-wave PAW program VASP 6.6.1. The cell has 216 sites, on a lattice from r²SCAN in our DFT code, with one mean-value k-point, a cutoff of 320 eV, a finer grid for the density than usual and the PAW files B_GW, Cu and Si_GW. The start is the lowest state of this charge in an earlier search of many sites, shapes and spins, in r²SCAN and HSE06. Its relaxation is in the meta-GGA r²SCAN, as a closed shell. That state's bonds, charges and core levels are used to choose at most three atoms, within 5.5 Å of the defect. On that structure, r²SCAN, the screened hybrid HSE06 and the GGA PBEsol give each one's binding energy as the difference of two total energies (ΔSCF), without and with a whole core hole. Its electron leaves the cell, the valence electrons relax, and the atoms and the other core electrons are held. The hole has no spin, and there is no spin–orbit coupling. Such an energy holds a constant of the PAW file, so only its shift is given, from a reference in the same supercell. Our own code aligns each cell with the perfect one by its far atoms' core levels, and takes out the potential of a charged defect's images, as Kumagai and Oba's point charges (Phys. Rev. B 89, 195205) in the crystal's calculated static permittivity. The warm-ups start from neutral atoms' density, which in a charged cell draws a harmless warning from VASP's mixer (BRMIX).", "definitions": "A positive shift is to a higher binding energy. It's that between two peaks of one sample, with one Fermi level, in the limit of few defects. A defect that moves the Fermi level also moves all the peaks together, which isn't counted. A charged defect's own potential is counted, with no screening by free carriers or by a nearby defect of the other sign. The initial-state part is from the Kohn–Sham core level in the ground state, and the screening part is the rest, which is negative where the electrons screen the hole better than at the reference. The final state is the one that an SCF with a closed shell reached, and there are no satellites, widths or intensities. Few atoms lie beside a dilute defect, so a shift doesn't show that its peak could be seen. A small v is a vacancy.", "lab_check": "This method missed its lab check, whose mark was a mean miss of 25%. On 36 shifts of a host's atom with one or two known bonds changed, r²SCAN's mean miss was 0.63 eV, or 56% of the measured shifts' mean size (59% in HSE06 and 52% in PBEsol). Of the 34 that were measured at 0.3 eV or more, it gave 33 the right sign and 1 almost no shift, but it gave the smaller shift of Si–H in silicon the wrong sign. All are lines of O, C, Si, Ge or As, so no metal's line was checked, and none was measured at a lone defect in a bulk crystal. They are of the same bond at a surface, at an interface or in a film, where its strain, screening and charge differ. Our shift was too large in 13 of the 14 where our defect was charged (mostly O–H), and too small in 15 of the 22 where it was neutral. On 6 shifts between two forms of a guest, mostly in heavily doped or implanted samples, r²SCAN's mean miss was 2.55 eV (89%), with every sign right. Most of that miss is from two shifts in SiO₂ between forms of opposite charge, which it made about 2.5 times too large.", "known_error": "In our tests in r²SCAN, a cell about twice as large moved 35 shifts at 16 charged defects by a mean 0.02 eV (1.5% of their mean size) and at most 0.08, and 12 shifts at 6 neutral ones by a mean 0.04 eV (6%) and at most 0.15, at a deep defect in silicon. A cutoff of 600 eV with harder PAW files for the light elements moved 20 shifts by a mean 0.01 eV (0.7%). Like atoms' core levels in the perfect cells differ by up to 0.04 eV, and mostly by under 0.01, so a shift of under 0.1 eV means little. Searching 61 defects again, with three times the random moves, found a lower state at 7 of their 183 stable charges (4%).", "notes": ["With one k-point, atoms that should be alike beside a deep defect in silicon can differ in their places and shifts, and the most shifted of them is the one given. ", "In our test on one pair of gas molecules, the frozen core of this PAW file for B made the B 1s shift 7% larger than all-electron ΔSCF's in PySCF.", "In our tests on a few gas molecules, the frozen core of this PAW file for Si made Si 2p shifts about 10% larger than all-electron ΔSCF's in PySCF with bonds to F or Cl, and about 20% with bonds to O."], "lines": [{"line": "Cu 2p", "atom": "Cu1", "which": "the defect's own Cu", "neighbours_in_r²SCAN": "1 B at 2.10 Å and 9 Si at 2.47 to 2.90 Å", "against": "the line of Cu_i(+1) in the same crystal", "shift_eV": {"r²SCAN": -0.34, "HSE06": -0.36, "PBEsol": -0.29}, "agreement_between_methods": "The three methods agree on the sign. They span 0.07 eV, or 21% of their mean size.", "parts_in_r²SCAN_eV": {"initial_state": -0.23, "screening": -0.11}, "alignment_and_images_included_in_r²SCAN_eV": -0.24, "reference_sites_in_r²SCAN": [{"neighbours": "10 Si at 2.41 to 2.77 Å"}]}, {"line": "B 1s", "atom": "B2", "which": "the defect's own B", "neighbours_in_r²SCAN": "4 Si at 2.06 to 2.16 Å and 1 Cu at 2.10 Å", "against": "the line of B_Si(-1) in the same crystal", "shift_eV": {"r²SCAN": 0.85, "HSE06": 0.85, "PBEsol": 0.79}, "agreement_between_methods": "The three methods agree on the sign. They span 0.06 eV, or 7% of their mean size.", "parts_in_r²SCAN_eV": {"initial_state": 0.9, "screening": -0.05}, "alignment_and_images_included_in_r²SCAN_eV": 0.25, "reference_sites_in_r²SCAN": [{"neighbours": "4 Si at 2.08 Å"}]}, {"line": "Si 2p", "atom": "Si5", "which": "the Si whose bonds the defect changes most, or one of several such, which is on or near a site of its own, 2.2 Å from the nearest part of the defect", "neighbours_in_r²SCAN": "1 B at 2.16 Å, 3 Si at 2.37 to 2.45 Å and 1 Cu at 2.48 Å", "against": "the line of Si in the perfect crystal", "shift_eV": {"r²SCAN": 0.2, "HSE06": 0.2, "PBEsol": 0.2}, "agreement_between_methods": "The three methods agree on the sign. They span 0.00 eV, or 0% of their mean size.", "parts_in_r²SCAN_eV": {"initial_state": 0.22, "screening": -0.02}, "alignment_and_images_included_in_r²SCAN_eV": 0.0, "reference_sites_in_r²SCAN": [{"neighbours": "4 Si at 2.36 Å"}]}], "structure_in_r²SCAN": {"shape": "One Cu lies between the sites, with 1 B at 2.10 Å and 9 Si at 2.47 to 2.90 Å. One B lies on a 4-fold site of Si, with 4 Si at 2.06 to 2.16 Å and 1 Cu at 2.10 Å. Those two atoms are 2.10 Å apart.", "largest_force_eV_per_Å": 0.02, "triplet_above_the_closed_shell_at_this_structure_and_k_point_eV": 0.98, "nearest_and_most_shifted_atoms": {"columns": "atom, x, y and z (Å from the defect's middle), and initial-state shift (eV; B 1s, Cu 2p and Si 2p) from its own site in the perfect crystal, or for one of the defect's own atoms from its reference", "rows": ["Cu1 0.607 0.608 -0.607 -0.23", "B2 -0.607 -0.607 0.607 +0.90", "Si3 -1.799 -1.799 1.799 +0.06", "Si4 0.629 -1.877 -0.629 +0.22", "Si5 -1.877 0.628 -0.629 +0.22", "Si6 0.629 0.629 1.877 +0.22", "Si7 2.119 2.119 0.636 +0.20", "Si8 -0.636 2.119 -2.119 +0.20", "Si9 2.119 -0.636 -2.119 +0.20", "Si10 0.776 3.493 -0.776 +0.14", "Si11 3.494 0.776 -0.776 +0.14", "Si12 0.776 0.776 -3.494 +0.14", "Si13 -0.591 -3.254 3.253 -0.08", "Si14 -3.253 -3.254 0.591 -0.08", "Si15 -3.254 -0.591 3.254 -0.08", "Si16 2.107 -3.275 0.588 -0.02"]}, "references": {"B_Si(-1)": "One B lies on a 4-fold site of Si, with 4 Si at 2.08 Å.", "Cu_i(+1)": "One Cu lies between the sites, with 10 Si at 2.41 to 2.77 Å."}, "primitive_cell_Å": ["0.0000 2.7221 -2.7221", "-2.7221 -2.7221 0.0000", "0.0000 2.7221 2.7221"], "supercell_matrix": [[-3, -6, -3], [-3, 0, 3], [-3, 0, -3]], "nearest_image_Å": 16.3}, "run_times": ["r²SCAN relaxation in VASP, with core levels and a triplet's single point, 3 runs (216 to 217 atoms): 950 to 2,257 s each on 16 vCPUs (AMD EPYC, Intel Xeon).", "r²SCAN relaxation of the perfect cell in VASP, with core levels (216 atoms): 389 s on 16 vCPUs (AMD EPYC).", "r²SCAN single point in VASP, and its Bader charges in critic2 (216 atoms): 1,097 s on 16 vCPUs (AMD EPYC).", "r²SCAN single points without a core hole and with each, in VASP, from a semilocal warm-up, 4 runs (216 to 217 atoms): 558 to 1,522 s each on 16 vCPUs (AMD EPYC, Intel Xeon).", "HSE06 single point without a core hole, in VASP, from a semilocal warm-up, 4 runs (216 to 217 atoms): 1,261 to 1,470 s each on 16 vCPUs (AMD EPYC, Intel Xeon).", "HSE06 single point with a core hole, in VASP, from a semilocal warm-up, 6 runs (216 to 217 atoms): 1,103 to 1,867 s each on 16 vCPUs (AMD EPYC, Intel Xeon).", "PBEsol single points without a core hole and with each, in VASP, from a semilocal warm-up, 4 runs (216 to 217 atoms): 506 to 959 s each on 16 vCPUs (AMD EPYC, Intel Xeon).", "PBEsol single point without a core hole, in VASP, from a semilocal warm-up (216 atoms): 176 s on 16 vCPUs (AMD EPYC)."]}